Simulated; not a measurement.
{"material": "amorphous SiO₂/largely crystalline HfO₂ with an oxide layer of 50% Ge and 50% V, at 3.6×10¹⁴ cations/cm²", "family": "thinner and thicker dipole layers between amorphous silica and largely crystalline hafnia", "design": {"dopant": "V", "codopant": "Ge", "share": 50, "cations": 4}, "added_cations_1e14_per_cm2": {"Ge": 1.81, "V": 1.81}, "method": "Learned potentials made this structure. NEP89 quenched the two films, and PET-MAD relaxed them, and then, with every mass set to 25 u, melted the middle of the stack at 5000 K, held it at 3200 K for 4.5 ps, cooled it to 1400 K in 9 ps and then to 100 K, and relaxed it. r²SCAN at 500 eV (PAW, Γ point, dipole correction) then relaxed it for up to 12 steps, towards 0.12 eV/Å. Atoms tagged 0 stayed where the potentials put them, and those tagged 2 moved as one body. The undoped stacks' and crystalline oxides' values were calculated beforehand in the DFT code, with the same PAW files. A threshold shift is the vacuum step of a blank, which is the same stack with a layer of HfO₂, less this stack's. The blank's layer has as many cations as this one. What HSE06 adds to the blank is taken from a blank with eight. No cell was tested for whether bonds still join the silica to the hafnia.", "check_against_measurements": "At this dose the method failed its check. With La, Al and Y, mean shifts from the blank were 0.165 V off, where predicting no shift gives 0.166, though the three came out in the measured order. From the stack with no layer, which wasn't the check's zero, they were 0.05 V off. The measured values were interpolated or scaled from other doses, and the other elements and quantities are unchecked at this one. No measured shift was compared for Ge. No measured shift was compared for V.", "limits": "There is no silicon channel, gate metal or fixed charge, and the layer was put at the interface by hand. The potentials have no explicit long-range electrostatics. PET-MAD's energies favour large dipoles more than r²SCAN's do, so it probably exaggerates differences between layers. The slab's free faces can set its gap. The melt's height is fixed by an assumed volume for each oxide, which the added thickness mostly repeats.", "note": "This is one small glass. Its step scatters from glass to glass by 0.6 to 1.2 V, depending on the layer, so only the mean of many is a prediction. A state's shares are as the DFT code divides it among the atoms, and another division would give other shares.", "zero_of_the_shifts": "The blank only adds HfO₂ to HfO₂, which should shift nothing, yet its vacuum step lies 0.21 ± 0.05 V from that of the stack with no layer, for an unknown cause. So the zero of these shifts is unsure by about that much, and those from the blank were mostly more negative than the measured ones. This layer's mean shift is negative from the blank and positive from the stack with no layer, so the calculation doesn't show which way it moves a threshold.", "threshold_shift_of_all_cells_V": {"mean": -0.14, "standard_error": 0.072, "cells": 121, "mean_from_the_stack_with_no_layer": 0.063}, "r2SCAN": {"vacuum_step_hafnia_less_silica_eV": -1.341, "slab_gap_eV": 2.68, "highest_filled_state_shares": {"Si": 0.0, "O": 0.95, "Hf": 0.05, "Ge": 0.0, "V": 0.0}, "lowest_empty_state_shares": {"Si": 0.0, "O": 0.27, "Hf": 0.02, "Ge": 0.01, "V": 0.7}, "threshold_shift_V": -0.005, "largest_force_left_eV_per_angstrom": 0.109, "dopants": {"Ge": {"effective_coordination_number": 3.97, "oxygen_bond_angstrom": 1.748, "share_of_its_oxygens_on_Si": 0.25, "share_of_its_oxygens_on_Hf": 0.62}, "V": {"effective_coordination_number": 3.76, "oxygen_bond_angstrom": 1.698, "share_of_its_oxygens_on_Si": 0.29, "share_of_its_oxygens_on_Hf": 0.29}}, "Si_O_Si_bridges": 40, "oxygens_on_one_Si": 16, "O_O_bonds": 0}, "structure_from_the_learned_potentials": {"cell_angstrom": [10.5, 10.5, 28.0], "elements": "Si O Si O O Si Si O Si O O O O Si O Si O O O O Si O Si O O Si Si Si O O O O Si O O Si O O O Si O O O Si O Si O O O O O O O Si Si O O O O O O O Si Si Si O Si O O Si O O Hf Hf Hf Hf Hf O O O Hf Hf O Hf Hf O O O O O O Hf O O O O O O Hf Hf O Hf O O O O O O Hf O O O Hf O Hf O Hf Hf O O O O O Hf O Hf O O O O O Hf Hf O Hf Hf O O O O O O O O Ge O O O O Ge O V O O O O V", "tags": "1111001010010000000001011110000101010010101000101011001100011111111100112221222221112211211212121111121211121212221211212212121212211221211121221111111111111", "positions_angstrom": [[7.113, 4.802, 9.056], [7.531, 8.414, 11.137], [1.582, 0.88, 11.884], [4.693, 10.002, 13.306], [0.617, 8.298, 5.738], [5.634, 7.336, 8.419], [4.955, 4.886, 12.762], [6.863, 6.361, 8.868], [8.689, 9.533, 10.982], [8.092, 10.269, 7.815], [0.619, 5.64, 5.874], [4.787, 7.849, 9.669], [3.835, 1.949, 5.248], [0.667, 4.243, 6.704], [4.625, 6.351, 7.593], [8.202, 0.136, 6.22], [4.425, 3.103, 7.49], [7.179, 9.641, 5.408], [0.771, 4.534, 8.302], [8.822, 2.155, 8.449], [4.677, 1.736, 8.328], [5.696, 4.268, 9.648], [8.435, 2.931, 7.082], [10.036, 9.136, 10.14], [8.469, 4.748, 9.954], [4.115, 4.0, 10.017], [4.507, 0.534, 12.08], [1.352, 7.004, 6.334], [7.817, 1.752, 6.097], [5.42, 7.312, 5.247], [9.778, 3.491, 6.382], [9.008, 9.747, 12.594], [3.579, 0.453, 5.891], [5.736, 3.875, 13.718], [2.006, 3.444, 6.271], [3.696, 8.692, 10.479], [9.753, 10.49, 5.74], [1.272, 7.04, 7.968], [4.055, 4.18, 11.627], [5.799, 8.831, 5.813], [4.363, 10.145, 10.715], [2.869, 7.014, 5.786], [3.091, 1.336, 12.186], [7.788, 0.97, 8.863], [6.238, 1.427, 8.652], [0.658, 9.84, 6.236], [3.943, 5.752, 13.707], [2.009, 0.063, 5.681], [0.426, 6.151, 10.22], [0.725, 9.852, 7.845], [8.088, 0.405, 10.343], [3.892, 0.316, 15.851], [3.978, 0.544, 7.469], [3.627, 3.347, 6.094], [9.68, 5.338, 10.903], [1.234, 0.604, 10.308], [5.976, 8.555, 7.406], [4.214, 4.76, 5.495], [7.401, 4.099, 7.605], [3.996, 0.965, 18.459], [9.026, 6.251, 12.053], [3.928, 2.381, 9.676], [10.095, 3.158, 12.833], [1.477, 5.766, 9.053], [3.734, 1.524, 16.888], [5.788, 1.499, 12.17], [0.92, 9.716, 9.469], [10.417, 4.069, 11.557], [4.566, 9.791, 5.33], [4.319, 6.324, 5.99], [0.565, 1.89, 12.598], [2.954, 5.111, 9.488], [6.876, 4.34, 21.222], [9.463, 2.587, 22.32], [4.213, 9.59, 22.313], [7.413, 7.135, 12.651], [9.465, 9.587, 22.318], [8.316, 0.841, 22.746], [5.467, 6.088, 20.737], [2.745, 6.089, 20.933], [1.629, 4.34, 21.224], [0.163, 6.276, 18.58], [4.06, 4.628, 18.627], [5.218, 3.113, 18.678], [9.462, 6.086, 22.32], [5.507, 4.343, 22.696], [6.664, 7.846, 19.157], [6.738, 0.358, 19.031], [0.257, 7.842, 22.686], [9.361, 5.421, 17.377], [5.95, 9.387, 17.053], [1.63, 7.841, 21.216], [1.371, 9.419, 16.796], [8.315, 4.34, 22.748], [1.252, 0.82, 19.107], [0.256, 4.336, 22.694], [8.22, 8.324, 16.4], [1.049, 6.756, 16.671], [0.432, 9.512, 18.633], [9.098, 4.493, 15.663], [4.096, 7.887, 18.576], [6.878, 7.835, 21.218], [1.161, 4.466, 19.002], [2.742, 2.592, 20.936], [7.831, 2.979, 15.5], [2.311, 2.299, 16.966], [9.286, 0.075, 17.739], [0.218, 2.582, 20.738], [0.899, 2.628, 18.278], [7.997, 6.086, 20.926], [2.878, 8.069, 14.868], [5.464, 2.598, 20.737], [6.88, 0.84, 21.218], [2.742, 9.591, 20.925], [8.759, 1.251, 16.154], [5.506, 0.842, 22.685], [5.47, 9.838, 15.087], [4.909, 9.685, 18.748], [8.316, 7.833, 22.746], [9.978, 0.621, 14.833], [7.992, 2.592, 20.932], [3.066, 7.844, 22.743], [1.45, 7.842, 19.131], [4.213, 2.592, 22.323], [9.902, 2.714, 16.994], [1.627, 0.84, 21.219], [0.043, 8.41, 14.622], [3.066, 0.838, 22.744], [1.454, 6.527, 13.118], [0.215, 9.591, 20.732], [5.507, 7.84, 22.689], [5.234, 6.272, 18.604], [6.859, 2.296, 13.64], [3.066, 4.343, 22.753], [4.214, 6.091, 22.322], [7.813, 9.161, 18.167], [5.465, 9.586, 20.73], [8.059, 6.002, 14.704], [6.402, 8.023, 14.38], [6.639, 4.379, 19.078], [0.222, 6.085, 20.739], [8.544, 2.671, 12.782], [0.256, 0.835, 22.692], [7.989, 9.587, 20.936], [10.359, 9.886, 13.674], [1.321, 9.983, 12.735], [10.338, 3.919, 14.248], [6.066, 6.291, 16.786], [2.248, 8.805, 9.754], [7.161, 7.122, 15.756], [6.02, 5.937, 12.115], [2.906, 7.097, 13.33], [4.991, 2.553, 16.779], [3.471, 7.893, 11.882], [9.465, 8.063, 18.745], [6.989, 0.641, 14.975], [1.351, 8.112, 15.749]]}, "structure_after_r2SCAN": {"cell_angstrom": [10.5, 10.5, 28.0], "elements": "Si O Si O O Si Si O Si O O O O Si O Si O O O O Si O Si O O Si Si Si O O O O Si O O Si O O O Si O O O Si O Si O O O O O O O Si Si O O O O O O O Si Si Si O Si O O Si O O Hf Hf Hf Hf Hf O O O Hf Hf O Hf Hf O O O O O O Hf O O O O O O Hf Hf O Hf O O O O O O Hf O O O Hf O Hf O Hf Hf O O O O O Hf O Hf O O O O O Hf Hf O Hf Hf O O O O O O O O Ge O O O O Ge O V O O O O V", "tags": "1111001010010000000001011110000101010010101000101011001100011111111100112221222221112211211212121111121211121212221211212212121212211221211121221111111111111", "positions_angstrom": [[7.108, 4.8, 9.054], [7.48, 8.381, 11.028], [1.524, 0.867, 11.864], [4.626, 10.009, 13.224], [0.617, 8.298, 5.738], [5.634, 7.336, 8.419], [4.943, 4.9, 12.722], [6.863, 6.361, 8.868], [8.656, 9.484, 10.93], [8.092, 10.269, 7.815], [0.619, 5.64, 5.874], [4.768, 7.846, 9.655], [3.835, 1.949, 5.248], [0.667, 4.243, 6.704], [4.625, 6.351, 7.593], [8.202, 0.136, 6.22], [4.425, 3.103, 7.49], [7.179, 9.641, 5.408], [0.771, 4.534, 8.302], [8.822, 2.155, 8.449], [4.677, 1.736, 8.328], [5.695, 4.258, 9.645], [8.435, 2.931, 7.082], [10.01, 9.097, 10.104], [8.466, 4.744, 9.945], [4.107, 4.004, 9.997], [4.445, 0.55, 12.011], [1.352, 7.004, 6.334], [7.817, 1.752, 6.097], [5.42, 7.312, 5.247], [9.778, 3.491, 6.382], [8.96, 9.602, 12.561], [3.579, 0.453, 5.891], [5.711, 3.874, 13.669], [2.006, 3.444, 6.271], [3.669, 8.686, 10.451], [9.753, 10.49, 5.74], [1.272, 7.04, 7.968], [4.027, 4.196, 11.603], [5.799, 8.831, 5.813], [4.302, 10.16, 10.648], [2.869, 7.014, 5.786], [3.026, 1.339, 12.151], [7.788, 0.97, 8.863], [6.238, 1.427, 8.652], [0.658, 9.84, 6.236], [3.949, 5.777, 13.678], [2.009, 0.063, 5.681], [0.425, 6.149, 10.217], [0.725, 9.852, 7.845], [8.094, 0.396, 10.342], [3.773, 0.298, 15.76], [3.978, 0.544, 7.469], [3.627, 3.347, 6.094], [9.674, 5.339, 10.89], [1.185, 0.584, 10.29], [5.976, 8.555, 7.406], [4.214, 4.76, 5.495], [7.401, 4.099, 7.605], [3.861, 0.933, 18.367], [9.01, 6.253, 12.035], [3.922, 2.379, 9.67], [10.039, 3.14, 12.789], [1.474, 5.767, 9.046], [3.604, 1.5, 16.801], [5.723, 1.514, 12.085], [0.893, 9.692, 9.459], [10.4, 4.061, 11.534], [4.566, 9.791, 5.33], [4.319, 6.324, 5.99], [0.485, 1.852, 12.573], [2.953, 5.113, 9.462], [6.7, 4.318, 21.145], [9.288, 2.564, 22.244], [4.037, 9.567, 22.237], [7.386, 7.15, 12.592], [9.29, 9.564, 22.241], [8.141, 0.818, 22.669], [5.291, 6.065, 20.661], [2.569, 6.066, 20.856], [1.454, 4.318, 21.148], [0.046, 6.251, 18.506], [3.913, 4.582, 18.554], [5.078, 3.076, 18.597], [9.287, 6.063, 22.243], [5.331, 4.32, 22.62], [6.493, 7.823, 19.08], [6.59, 0.323, 18.951], [0.081, 7.819, 22.61], [9.272, 5.407, 17.279], [5.822, 9.346, 16.971], [1.454, 7.818, 21.14], [1.307, 9.399, 16.769], [8.139, 4.318, 22.672], [1.092, 0.8, 19.031], [0.08, 4.313, 22.618], [8.093, 8.264, 16.326], [1.016, 6.723, 16.62], [0.274, 9.494, 18.562], [8.998, 4.449, 15.592], [3.95, 7.854, 18.484], [6.703, 7.812, 21.142], [1.018, 4.434, 18.935], [2.566, 2.569, 20.86], [7.728, 2.941, 15.422], [2.182, 2.283, 16.905], [9.136, 0.026, 17.66], [0.042, 2.56, 20.662], [0.759, 2.604, 18.204], [7.821, 6.063, 20.85], [2.885, 8.083, 14.86], [5.288, 2.575, 20.661], [6.704, 0.817, 21.142], [2.566, 9.568, 20.849], [8.626, 1.204, 16.083], [5.33, 0.819, 22.609], [5.36, 9.803, 15.015], [4.771, 9.646, 18.658], [8.14, 7.81, 22.669], [9.858, 0.578, 14.77], [7.816, 2.569, 20.855], [2.89, 7.821, 22.667], [1.295, 7.83, 19.059], [4.037, 2.569, 22.246], [9.775, 2.675, 16.906], [1.451, 0.817, 21.142], [0.015, 8.381, 14.606], [2.89, 0.816, 22.668], [1.459, 6.542, 13.123], [0.039, 9.568, 20.656], [5.331, 7.818, 22.613], [5.076, 6.238, 18.518], [6.796, 2.279, 13.566], [2.89, 4.32, 22.677], [4.039, 6.068, 22.246], [7.67, 9.104, 18.085], [5.29, 9.563, 20.654], [7.955, 5.961, 14.629], [6.305, 7.996, 14.298], [6.489, 4.346, 18.998], [0.046, 6.062, 20.663], [8.484, 2.665, 12.715], [0.08, 0.812, 22.616], [7.813, 9.564, 20.86], [10.306, 9.839, 13.64], [1.27, 9.967, 12.711], [10.274, 3.894, 14.207], [5.921, 6.264, 16.702], [2.213, 8.776, 9.751], [7.034, 7.068, 15.671], [6.015, 5.932, 12.061], [2.91, 7.118, 13.32], [4.857, 2.531, 16.689], [3.468, 7.895, 11.861], [9.32, 8.022, 18.67], [6.874, 0.607, 14.884], [1.334, 8.09, 15.723]]}, "run_times": ["melt and quench of 2 cells with the learned potential PET-MAD, 64 runs (157 atoms): 1,964 to 4,456 s each on 4 vCPUs (AMD EPYC, Intel Xeon).", "r²SCAN relaxation, 128 runs (157 atoms): 90 to 927 s each on 16 vCPUs (AMD EPYC, Intel Xeon).", "HSE06 single point, 4 runs (157 atoms): 409 to 701 s each on 16 vCPUs (AMD EPYC)."]}